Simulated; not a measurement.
{"formula": "BaMg6Zn6", "space_group": "Immm", "property": "relaxed structure and formation energy", "method": {"name": "r²SCAN", "program": "dft", "known_error": "On alloys and other crystals with few anions or none in our tests, it missed measured formation enthalpies by 0.05 eV per atom and volumes by 1.5% on average. Its competing phases and elements may have used any of our builds. Put on one zero, their energies agreed within 0.13 meV per atom in nine of ten, but about one magnetic run in fifty ended in another state."}, "notes": ["A learned potential took the relaxation's first steps, and DFT finished it. No distortion of lower symmetry was looked for, except any that an order of spins or orbitals brings, so the crystal may be unstable against one.", "The hull is built from a list of measured and predicted phases of these elements, in the same method. Most of those were relaxed by a learned potential and then loosely by DFT, which in a few left the potential's cell as it was.", "The states at the Fermi level are averaged over about 0.1 eV.", "A label such as Mg1 counts that element's sites, in the structure's order.", "The formation energy is relative to bcc Ba, hcp Mg and hcp Zn.", "Our list of phases has no other structure of this formula, so none was compared."], "values": {"formation_energy_eV_per_atom": -0.13, "energy_above_hull_meV_per_atom": 39, "cohesive_energy_eV_per_atom": 1.76, "band_gap_eV": 0.0, "states_at_fermi_level_per_eV_per_atom": 0.32, "unenhanced_sommerfeld_coefficient_mJ_per_K2_per_mol_of_atoms": 0.75, "density_g_per_cm3": 4.38, "volume_Å3_per_atom": 19.7, "magnetic_order": "none", "dimensions_of_bonding": 3, "is_polar": false, "nearest_neighbours_Å": {"Zn–Zn": 2.69, "Mg–Zn": 2.83, "Mg–Mg": 2.85, "Ba–Mg": 3.36}, "neighbours": {"Ba": "8 Mg (4 at 3.36 and 4 at 3.43 Å) and 12 Zn (4 at 3.50 and 8 at 3.70 Å)", "Mg1": "7 Mg (1 at 2.85, 2 at 3.04 and 4 at 3.38 Å), 6 Zn (4 at 2.97 and 2 at 3.02 Å) and 1 Ba at 3.43 Å", "Mg2": "6 Zn (4 at 2.83 and 2 at 3.02 Å), 4 Mg (2 at 3.04 and 2 at 3.20 Å) and 2 Ba at 3.36 Å [distorted icosahedron]", "Mg3": "6 Zn at 2.94 Å, 7 Mg (1 at 2.95, 2 at 3.20 and 4 at 3.38 Å) and 1 Ba at 3.43 Å", "Zn1": "4 Zn at 2.78 Å, 6 Mg (2 at 2.94 and 4 at 3.02 Å) and 2 Ba at 3.50 Å [distorted icosahedron]", "Zn2": "4 Zn (2 at 2.69 and 2 at 2.78 Å), 6 Mg (2 at 2.83, 2 at 2.94 and 2 at 2.97 Å) and 2 Ba at 3.70 Å [icosahedron]"}, "lowest_mixture_of_other_formulas": [{"formula": "BaMg4Zn9", "space_group": "I4/mcm", "share_of_atoms": 0.606, "formation_energy_eV_per_atom": -0.204, "structure_is_by_analogy": true}, {"formula": "BaMg9Zn2", "space_group": "I4_1/amd", "share_of_atoms": 0.385, "formation_energy_eV_per_atom": -0.113, "structure_is_from": "Alexandria"}, {"formula": "BaZn5", "space_group": "Cmcm", "share_of_atoms": 0.01, "formation_energy_eV_per_atom": -0.26, "structure_is_from": "the Materials Project"}], "energy_above_that_mixture_meV_per_atom": 39}, "structure": {"cell": {"a": 5.374, "b": 9.712, "c": 9.814}, "sites": [["Ba", "2a", 0, 0, 0], ["Mg", "4g", 0, 0.3534, 0], ["Mg", "4h", 0, 0.2923, 0.5], ["Mg", "4i", 0, 0, 0.3496], ["Zn", "4j", 0.5, 0, 0.2284], ["Zn", "8k", 0.25, 0.25, 0.25]], "relaxed_in": "r²SCAN", "before_relaxation": {"source": "a calculated one from the Alexandria database", "space_group": "Immm", "cell": {"a": 5.494, "b": 9.784, "c": 9.85}, "sites": [["Ba", "2a", 0, 0, 0], ["Mg", "4g", 0, 0.3535, 0], ["Mg", "4h", 0, 0.2916, 0.5], ["Mg", "4i", 0, 0, 0.3509], ["Zn", "4j", 0.5, 0, 0.2297], ["Zn", "8k", 0.25, 0.25, 0.25]]}}, "notes_on_the_results": {"notes": ["The relaxed crystal is itself among the listed phases, one from Alexandria.", "No lower state came from starting with parallel spins."]}, "run_times": {"relaxation_and_ground_state": ["The learned potential PET-MAD, first guess at the structure, which DFT may not use (13 atoms): 16 s on 4 vCPUs (AMD EPYC).", "r²SCAN single point, 4 runs (13 atoms): from 12 s (144 k-points, light settings) to 22 s (144 k-points, spin-polarised, light settings) on 4 vCPUs (AMD EPYC), summing to 75 s.", "r²SCAN single point (13 atoms, 375 k-points): 11 s on 16 vCPUs (AMD EPYC).", "r²SCAN relaxation, 2 runs (13 atoms): 9 s (160 k-points, 5 steps) and 14 s (375 k-points, 4 steps) on 16 vCPUs (AMD EPYC).", "r²SCAN single point with band energies (13 atoms, 160 k-points, bands at 145 k-points): 12 s on 16 vCPUs (AMD EPYC).", "Together these used 18 vCPU-minutes."]}}